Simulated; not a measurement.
{"material": "amorphous SiO₂/largely crystalline HfO₂ with an oxide layer of 50% Nb and 50% W", "family": "dipole layers between amorphous silica and largely crystalline hafnia", "design": {"dopant": "W", "codopant": "Nb", "share": 50}, "added_cations_1e14_per_cm2": {"Nb": 3.63, "W": 3.63}, "method": "Learned potentials made this structure. NEP89 quenched the two films, and PET-MAD relaxed them, and then, with every mass set to 25 u, melted the middle of the stack at 5000 K, held it at 3200 K for 4.5 ps, cooled it to 1400 K in 9 ps and then to 100 K, and relaxed it. r²SCAN at 500 eV (PAW, Γ point, dipole correction) then relaxed it for up to 12 steps, towards 0.12 eV/Å. Atoms tagged 0 stayed where the potentials put them, and those tagged 2 moved as one body. The undoped stacks' and crystalline oxides' values were calculated beforehand in the DFT code, with the same PAW files. A threshold shift is the vacuum step of a blank, which is the same stack with a layer of HfO₂, less this stack's.", "check_against_measurements": "This method missed its check: for six elements, differences between mean shifts were 0.32 V off, where 0.25 was allowed and predicting no change gives 0.44. That supports a large change's direction, and not its size. The other quantities are unchecked. No measured shift was compared for Nb. No measured shift was compared for W.", "limits": "There is no silicon channel, gate metal or fixed charge, and the layer was put at the interface by hand. The potentials have no explicit long-range electrostatics. PET-MAD's energies favour large dipoles more than r²SCAN's do, so it probably exaggerates differences between layers. The slab's free faces can set its gap. The melt's height is fixed by an assumed volume for each oxide, which the added thickness mostly repeats.", "note": "This is one small glass. Its step scatters from glass to glass by 0.6 to 1.2 V, depending on the layer, so only the mean of many is a prediction. A state's shares are as the DFT code divides it among the atoms, and another division would give other shares.", "zero_of_the_shifts": "The blank only adds HfO₂ to HfO₂, which should shift nothing, yet its vacuum step lies 0.26 ± 0.05 V from that of the stack with no layer, for an unknown cause. So the zero of these shifts is unsure by about that much, and those from the blank were mostly more negative than the measured ones. This layer's mean shift is negative from the blank and positive from the stack with no layer, so the calculation doesn't show which way it moves a threshold.", "threshold_shift_of_all_cells_V": {"mean": -0.251, "standard_error": 0.067, "cells": 125, "mean_from_the_stack_with_no_layer": 0.015}, "r2SCAN": {"vacuum_step_hafnia_less_silica_eV": -1.556, "slab_gap_eV": 3.335, "highest_filled_state_shares": {"O": 0.95, "Si": 0.0, "Hf": 0.02, "W": 0.01, "Nb": 0.01}, "lowest_empty_state_shares": {"O": 0.35, "Si": 0.0, "Hf": 0.04, "W": 0.17, "Nb": 0.44}, "threshold_shift_V": -0.089, "largest_force_left_eV_per_angstrom": 0.091, "dopants": {"Nb": {"effective_coordination_number": 4.75, "oxygen_bond_angstrom": 1.91, "share_of_its_oxygens_on_Si": 0.11, "share_of_its_oxygens_on_Hf": 0.61}, "W": {"effective_coordination_number": 4.3, "oxygen_bond_angstrom": 1.816, "share_of_its_oxygens_on_Si": 0.11, "share_of_its_oxygens_on_Hf": 0.63}}, "Si_O_Si_bridges": 46, "oxygens_on_one_Si": 4, "O_O_bonds": 0}, "structure_from_the_learned_potentials": {"cell_angstrom": [10.5, 10.5, 30.0], "elements": "O O O O O O Si Si Si O O O Si O Si Si Si Si O O O O O Si O O O Si O O Si O O O Si O O O Si O O Si O O O O O Si Si O Si O O O O O Si O O Si O Si O Si Si Si O O Si O O O O Hf Hf O Hf Hf O O Hf O O O Hf O O O O O O O Hf O Hf O O O O O Hf Hf O O O Hf Hf Hf O Hf O Hf O O O Hf O Hf O O O O O Hf O O O O O Hf O O Hf O Hf O O O Hf O O Hf Hf O O O O O W O O Nb Nb O O O O O O O Nb O O W O O O W O O O Nb O W", "tags": "110011000000110100011000011101011011011011000001000010111000010101010111122221121222212121222121212221222112111121121212212111122212111111112212111111111111111111111111111111", "positions_angstrom": [[0.314, 5.254, 12.064], [2.897, 4.537, 12.83], [2.245, 6.961, 5.814], [9.739, 0.756, 5.028], [0.848, 1.087, 10.948], [7.203, 10.207, 9.791], [4.377, 3.445, 6.595], [8.325, 4.834, 6.376], [2.793, 5.748, 6.742], [3.972, 4.904, 5.963], [1.731, 2.239, 8.666], [9.006, 8.667, 5.355], [4.822, 10.393, 12.002], [3.762, 9.237, 12.425], [6.05, 4.673, 8.604], [7.508, 0.264, 11.282], [5.438, 9.182, 6.432], [8.047, 7.608, 6.152], [8.058, 1.578, 6.798], [2.767, 2.742, 11.012], [3.739, 7.587, 10.494], [2.16, 9.079, 7.565], [0.265, 2.458, 6.604], [9.608, 6.411, 8.387], [4.755, 3.789, 8.156], [6.921, 3.779, 9.605], [2.21, 7.011, 12.702], [0.106, 10.177, 11.085], [3.973, 8.956, 5.756], [8.293, 4.218, 11.661], [6.451, 1.424, 6.676], [7.194, 1.856, 11.436], [3.421, 5.078, 10.336], [10.213, 9.863, 7.235], [9.739, 4.699, 10.993], [0.097, 3.481, 10.305], [1.187, 9.284, 5.157], [5.594, 6.069, 9.268], [3.69, 3.98, 11.503], [9.506, 5.06, 7.488], [9.444, 5.9, 9.917], [1.586, 5.525, 13.017], [5.422, 9.258, 8.075], [1.712, 4.614, 7.214], [3.032, 2.526, 6.482], [6.487, 8.022, 6.025], [5.645, 2.652, 5.964], [4.004, 6.333, 9.511], [9.346, 2.083, 5.938], [3.34, 6.514, 8.055], [2.411, 8.58, 6.029], [6.914, 4.845, 7.223], [6.406, 10.012, 12.234], [8.411, 7.38, 7.761], [0.383, 9.419, 9.689], [9.052, 10.434, 11.536], [1.36, 2.433, 10.239], [0.404, 7.352, 8.158], [8.251, 6.157, 5.439], [1.647, 2.975, 7.236], [6.047, 0.08, 5.872], [3.563, 7.675, 12.109], [5.942, 1.275, 8.209], [6.909, 3.426, 11.179], [10.173, 9.781, 5.614], [5.749, 10.456, 9.124], [8.738, 3.546, 5.454], [4.705, 0.187, 10.379], [0.667, 8.96, 8.178], [5.331, 3.745, 11.685], [0.611, 9.235, 12.287], [4.473, 1.027, 13.124], [5.902, 1.385, 18.085], [2.048, 4.444, 23.44], [9.045, 4.438, 23.446], [0.296, 0.302, 23.149], [0.301, 7.027, 24.542], [7.344, 7.796, 20.893], [5.501, 6.906, 21.018], [7.299, 5.553, 23.161], [0.333, 8.463, 17.347], [7.299, 0.304, 23.155], [5.55, 5.884, 24.972], [0.28, 3.024, 22.957], [3.797, 1.774, 24.541], [0.236, 6.922, 18.976], [2.046, 0.634, 24.958], [5.545, 9.483, 21.257], [5.544, 3.072, 24.926], [8.922, 3.983, 21.053], [2.056, 8.327, 24.905], [3.815, 8.276, 22.953], [0.292, 1.776, 24.54], [8.841, 9.806, 14.731], [3.806, 7.029, 24.541], [5.576, 4.185, 21.277], [9.052, 8.324, 24.918], [4.818, 6.922, 12.876], [2.052, 5.887, 24.964], [2.039, 3.074, 24.907], [5.551, 9.689, 23.437], [0.441, 8.122, 20.833], [9.048, 0.629, 24.966], [3.8, 0.304, 23.147], [5.556, 8.326, 24.916], [7.102, 2.831, 20.869], [7.557, 9.405, 16.322], [5.55, 4.438, 23.449], [8.925, 8.169, 17.031], [3.631, 2.947, 20.833], [9.527, 5.296, 17.248], [5.519, 5.416, 19.478], [5.542, 0.629, 24.964], [7.49, 0.946, 20.325], [1.872, 4.888, 17.106], [7.295, 1.775, 24.548], [3.665, 4.38, 19.39], [9.047, 9.688, 23.439], [8.569, 0.203, 17.808], [9.054, 5.882, 24.97], [3.805, 3.025, 22.96], [2.182, 7.642, 17.628], [3.803, 5.551, 23.156], [4.042, 8.458, 17.295], [2.798, 1.76, 15.488], [7.376, 9.227, 19.495], [5.611, 4.816, 17.427], [9.038, 3.072, 24.924], [7.293, 3.022, 22.963], [2.049, 9.693, 23.433], [9.138, 9.476, 21.291], [0.297, 5.55, 23.155], [3.81, 8.215, 20.8], [4.162, 6.902, 18.893], [0.522, 3.026, 20.81], [3.803, 9.851, 15.861], [2.077, 1.867, 20.409], [0.635, 0.377, 14.191], [2.219, 5.882, 18.889], [5.182, 1.632, 20.532], [0.295, 8.275, 22.956], [7.303, 7.029, 24.548], [9.275, 5.528, 19.365], [7.305, 8.273, 22.958], [4.031, 9.579, 19.196], [6.206, 5.149, 14.622], [2.07, 9.323, 21.349], [0.013, 9.399, 19.246], [10.174, 8.888, 13.921], [5.136, 2.582, 15.852], [0.655, 8.223, 15.277], [0.36, 4.623, 16.174], [4.602, 0.884, 15.045], [0.088, 2.791, 16.012], [5.918, 9.19, 17.556], [0.531, 4.417, 19.401], [6.794, 7.896, 15.047], [9.9, 1.516, 19.912], [0.942, 5.352, 14.499], [7.37, 6.311, 19.368], [5.762, 0.003, 19.425], [6.931, 3.646, 19.096], [7.766, 3.124, 16.481], [9.007, 0.02, 19.536], [9.308, 7.519, 13.371], [0.94, 10.371, 17.025], [4.335, 6.941, 15.882], [6.24, 3.123, 17.222], [2.168, 6.914, 20.67], [6.295, 0.266, 15.302], [2.066, 4.2, 21.463], [1.097, 1.164, 15.713], [9.215, 6.863, 20.999], [5.554, 6.715, 14.583]]}, "structure_after_r2SCAN": {"cell_angstrom": [10.5, 10.5, 30.0], "elements": "O O O O O O Si Si Si O O O Si O Si Si Si Si O O O O O Si O O O Si O O Si O O O Si O O O Si O O Si O O O O O Si Si O Si O O O O O Si O O Si O Si O Si Si Si O O Si O O O O Hf Hf O Hf Hf O O Hf O O O Hf O O O O O O O Hf O Hf O O O O O Hf Hf O O O Hf Hf Hf O Hf O Hf O O O Hf O Hf O O O O O Hf O O O O O Hf O O Hf O Hf O O O Hf O O Hf Hf O O O O O W O O Nb Nb O O O O O O O Nb O O W O O O W O O O Nb O W", "tags": "110011000000110100011000011101011011011011000001000010111000010101010111122221121222212121222121212221222112111121121212212111122212111111112212111111111111111111111111111111", "positions_angstrom": [[0.434, 5.377, 12.057], [2.995, 4.55, 12.811], [2.245, 6.961, 5.814], [9.739, 0.756, 5.028], [0.95, 1.163, 10.958], [7.3, 10.229, 9.739], [4.377, 3.445, 6.595], [8.325, 4.834, 6.376], [2.793, 5.748, 6.742], [3.972, 4.904, 5.963], [1.731, 2.239, 8.666], [9.006, 8.667, 5.355], [4.994, 10.447, 12.01], [3.939, 9.306, 12.472], [6.05, 4.673, 8.604], [7.642, 0.286, 11.227], [5.438, 9.182, 6.432], [8.047, 7.608, 6.152], [8.058, 1.578, 6.798], [2.911, 2.784, 10.952], [3.891, 7.667, 10.48], [2.16, 9.079, 7.565], [0.265, 2.458, 6.604], [9.608, 6.411, 8.387], [4.755, 3.789, 8.156], [6.968, 3.82, 9.598], [2.429, 7.06, 12.674], [0.236, 10.246, 11.05], [3.973, 8.956, 5.756], [8.409, 4.242, 11.651], [6.451, 1.424, 6.676], [7.324, 1.88, 11.374], [3.525, 5.153, 10.365], [10.213, 9.863, 7.235], [9.854, 4.763, 11.015], [0.24, 3.568, 10.337], [1.187, 9.284, 5.157], [5.639, 6.102, 9.216], [3.812, 4.019, 11.491], [9.506, 5.06, 7.488], [9.496, 5.929, 9.926], [1.742, 5.605, 12.982], [5.422, 9.258, 8.075], [1.712, 4.614, 7.214], [3.032, 2.526, 6.482], [6.487, 8.022, 6.025], [5.645, 2.652, 5.964], [4.065, 6.396, 9.494], [9.346, 2.083, 5.938], [3.34, 6.514, 8.055], [2.411, 8.58, 6.029], [6.914, 4.845, 7.223], [6.572, 10.021, 12.199], [8.411, 7.38, 7.761], [0.448, 9.469, 9.67], [9.183, 10.448, 11.499], [1.47, 2.493, 10.242], [0.404, 7.352, 8.158], [8.251, 6.157, 5.439], [1.647, 2.975, 7.236], [6.047, 0.08, 5.872], [3.777, 7.748, 12.103], [5.942, 1.275, 8.209], [7.024, 3.455, 11.165], [10.173, 9.781, 5.614], [5.816, 10.448, 9.114], [8.738, 3.546, 5.454], [4.817, 0.2, 10.393], [0.667, 8.96, 8.178], [5.451, 3.786, 11.695], [0.852, 9.33, 12.217], [4.746, 1.152, 13.072], [6.417, 1.689, 17.981], [2.544, 4.732, 23.332], [9.541, 4.726, 23.338], [0.792, 0.59, 23.04], [0.797, 7.315, 24.433], [7.813, 8.121, 20.786], [5.978, 7.206, 20.934], [7.795, 5.841, 23.053], [0.769, 8.683, 17.247], [7.795, 0.592, 23.047], [6.046, 6.171, 24.864], [0.776, 3.312, 22.849], [4.293, 2.062, 24.433], [0.685, 7.206, 18.878], [2.542, 0.922, 24.85], [6.053, 9.773, 21.143], [6.04, 3.36, 24.818], [9.402, 4.284, 20.969], [2.552, 8.615, 24.796], [4.311, 8.564, 22.845], [0.788, 2.063, 24.432], [9.239, 10.122, 14.633], [4.302, 7.317, 24.432], [6.068, 4.478, 21.166], [9.548, 8.612, 24.81], [5.075, 7.04, 12.843], [2.548, 6.175, 24.856], [2.535, 3.362, 24.799], [6.047, 9.977, 23.328], [0.918, 8.413, 20.723], [9.544, 0.917, 24.858], [4.296, 0.592, 23.038], [6.052, 8.613, 24.808], [7.59, 3.124, 20.755], [7.992, 9.719, 16.222], [6.046, 4.726, 23.341], [9.346, 8.466, 16.907], [4.123, 3.256, 20.718], [9.902, 5.516, 17.242], [6.007, 5.732, 19.387], [6.038, 0.917, 24.856], [7.968, 1.241, 20.218], [2.25, 5.153, 17.018], [7.791, 2.063, 24.44], [4.161, 4.683, 19.27], [9.543, 9.976, 23.331], [9.056, 0.532, 17.697], [9.55, 6.17, 24.862], [4.301, 3.313, 22.852], [2.644, 7.897, 17.517], [4.299, 5.839, 23.048], [4.483, 8.757, 17.233], [3.205, 2.065, 15.377], [7.874, 9.533, 19.359], [6.104, 5.144, 17.341], [9.534, 3.36, 24.816], [7.789, 3.31, 22.855], [2.545, 9.981, 23.325], [9.615, 9.793, 21.181], [0.793, 5.838, 23.047], [4.286, 8.509, 20.693], [4.643, 7.219, 18.808], [1.025, 3.32, 20.71], [4.233, 10.167, 15.818], [2.571, 2.184, 20.267], [1.068, 0.553, 14.101], [2.684, 6.161, 18.769], [5.656, 1.926, 20.41], [0.791, 8.563, 22.847], [7.799, 7.317, 24.44], [9.724, 5.808, 19.327], [7.801, 8.561, 22.85], [4.496, 9.892, 19.107], [6.744, 5.505, 14.592], [2.553, 9.614, 21.24], [0.469, 9.68, 19.128], [10.514, 9.07, 13.893], [5.543, 2.897, 15.798], [1.072, 8.407, 15.194], [0.698, 4.774, 16.181], [5.006, 1.18, 14.984], [0.497, 2.921, 16.065], [6.358, 9.506, 17.464], [1.014, 4.73, 19.335], [7.155, 8.291, 14.88], [10.383, 1.827, 19.807], [1.13, 5.489, 14.476], [7.843, 6.645, 19.285], [6.244, 0.305, 19.298], [7.448, 3.957, 18.988], [8.198, 3.453, 16.302], [9.496, 0.33, 19.422], [9.582, 7.705, 13.449], [1.452, 10.561, 16.927], [4.822, 7.223, 15.844], [6.705, 3.448, 17.106], [2.637, 7.216, 20.546], [6.715, 0.6, 15.216], [2.569, 4.498, 21.354], [1.544, 1.354, 15.612], [9.69, 7.174, 20.927], [5.98, 7.02, 14.494]]}, "run_times": ["melt and quench of 2 cells with the learned potential PET-MAD, 64 runs (174 atoms): 2,181 to 5,642 s each on 4 vCPUs (AMD EPYC, Intel Xeon).", "r²SCAN relaxation, 128 runs (174 atoms): 111 to 949 s each on 16 vCPUs (AMD EPYC, Intel Xeon).", "HSE06 single point, 4 runs (174 atoms): 442 to 530 s each on 16 vCPUs (AMD EPYC)."]}